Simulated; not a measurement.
{"formula": "PtCuAu14", "space_group": "Amm2", "property": "electric field gradients and quadrupole couplings", "method": {"name": "r²SCAN", "program": "our DFT code", "known_error": "In our tests on 74 crystals, 83 quadrupole couplings of various elements lay typically 10% from the measured ones, and within 25% four times in five, though small ones can be far off."}, "notes": ["The gradients are for atoms at rest. Vzz is the tensor's principal value of largest size. A coupling is the size of eQVzz/h, for the isotope's tabulated quadrupole moment Q (Stone, IAEA, INDC(NDS)-0833, 2021). A site's number counts its element's sites in the structure's order. The gradients are calculated with harder PAW data than usual, which can change the gradients at elements other than Au by about a tenth.", "Spin–orbit coupling is left out, which can move the gradients at and beside Pt and Au. In our tests it moved some heavy elements' by next to nothing, and Bi's in Bi₂Se₃ by over half.", "The gradient at Pt is what is left of large parts that cancel. In our repeats of gradients over 0.3 × 10²¹ V/m² that passed our other checks, our DFT code's and VASP's sizes differed by over a quarter at 3 of 36 sites of Pd and 12 of 55 of Pt."], "caution": "Some of these results are doubtful; see the notes after them.", "structure": {"cell": {"a": 9.517, "b": 5.787, "c": 9.921}, "sites": [["Pt", "2a", 0, 0, 0], ["Cu", "2a", 0, 0, 0.4996], ["Au", "2b", 0.5, 0, 0.1607], ["Au", "2b", 0.5, 0, 0.6607], ["Au", "4c", 0.2459, 0, 0.3315], ["Au", "4c", 0.2492, 0, 0.8308], ["Au", "4d", 0, 0.2499, 0.2524], ["Au", "4e", 0.5, 0.249, 0.4119], ["Au", "8f", 0.2409, 0.2474, 0.5787]], "relaxed_in": "r²SCAN", "starting_structure": "a calculated one from the Alexandria database"}, "values": {"sites": {"Cu": {"Vzz_1e21_V_per_m2": -1.07, "asymmetry": 0.18, "isotope": "63Cu", "quadrupole_coupling_size_MHz": 5.71, "highest_NQR_line_MHz": 2.87}}}, "ground_state": {"method": "r²SCAN", "program": "our DFT code", "energy_above_hull_meV_per_atom": 29, "magnetic_order": "none"}, "notes_on_the_results": {"notes": ["At Au1, a coarser mesh of k-points changes the gradient by 8%.", "At Au2, a coarser mesh of k-points changes the gradient by 10%.", "At Au3, a coarser mesh of k-points changes the gradient by 9%.", "At Au4, a coarser mesh of k-points changes the gradient by 6%.", "At Au5, a coarser mesh of k-points changes the gradient by 7%.", "At Au6, a coarser mesh of k-points changes the gradient by 21%.", "At Au7, a coarser mesh of k-points changes the gradient by 7%.", "By Löwdin's projections, Au1's d orbitals hold 9.78 electrons, and dxy + dx²−y² − (dxz + dyz)/2 − dz² is −0.01, with z along the axis of Vzz; Au5's d orbitals hold 9.76 electrons, and dxy + dx²−y² − (dxz + dyz)/2 − dz² is +0.02, with z along the axis of Vzz; Au7's d orbitals hold 9.77 electrons, and dxy + dx²−y² − (dxz + dyz)/2 − dz² is −0.01, with z along the axis of Vzz. These counts move charge from anions to cations, so they compare only between sites with like neighbours, and to about 0.03 electron. A positive imbalance makes Vzz more positive, but uneven p orbitals, which aren't counted, often outweigh it.", "At Pt and Cu, a coarser mesh of k-points may change the gradient by up to a quarter, or by 0.04 × 10²¹ V/m² where it is small.", "Where the asymmetry is near 1, Vzz's sign and axis say little."]}, "run_times": {"this_property": ["Our DFT code, r²SCAN single point with electric field gradients, 2 runs (16 atoms, 800 eV cutoff): 1.9 min (336 k-points) and 3.5 min (847 k-points) on 16 vCPUs (Intel Xeon).", "Our DFT code, r²SCAN single point (16 atoms, 864 k-points): 2.4 min on 16 vCPUs (Intel Xeon).", "Together these used 2.1 vCPU-hours."]}}